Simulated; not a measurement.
{"formula": "La2PtCuSn4", "space_group": "Amm2", "property": "plasma frequency and Fermi velocity", "method": {"name": "r²SCAN", "program": "The DFT code and BoltzTraP2 26.3.1", "known_error": "In our tests on 28 metals, its plasma frequencies missed the measured ones by 13% in the median and were mostly too high, most of all in the magnets Fe and FeSn, at 1.7 and 2.6 times the measured."}, "notes": ["BoltzTraP2 interpolated the bands from 1283 irreducible k-points. The sums over the Fermi surface are at 300 K, without spin–orbit coupling. The plasma frequency is Drude's, unscreened. All electrons are taken to have one mean free path λ, which isn't calculated. Correlations that make electrons heavier are left out."], "structure": {"cell": {"a": 4.63, "b": 4.544, "c": 18.945}, "sites": [["La", "2a", 0, 0, 0], ["La", "2b", 0.5, 0, 0.2159], ["Pt", "2a", 0, 0, 0.7898], ["Cu", "2b", 0.5, 0, 0.435], ["Sn", "2a", 0, 0, 0.3638], ["Sn", "2a", 0, 0, 0.6525], ["Sn", "2b", 0.5, 0, 0.5676], ["Sn", "2b", 0.5, 0, 0.8621]], "relaxed_in": "r²SCAN", "starting_structure": "a calculated one from the Open Quantum Materials Database"}, "values": {"plasma_frequency_eV": 2.98, "rms_fermi_velocity_1e5_m_per_s": 5.37, "resistivity_times_mean_free_path_1e-16_ohm_m2": 33.0, "lowest_plasma_frequency_eV": 2.37, "highest_plasma_frequency_eV": 3.46, "resistivity_times_mean_free_path_along_best_axis_1e-16_ohm_m2": 26.1, "resistivity_times_mean_free_path_along_worst_axis_1e-16_ohm_m2": 45.8}, "ground_state": {"method": "r²SCAN", "program": "dft", "energy_above_hull_meV_per_atom": 9, "magnetic_order": "none"}, "notes_on_the_results": {"notes": ["The plasma frequency is 3.46 eV along b, 3.01 along a and 2.37 along c, with a root mean square of 2.98. On their own k-mesh, these sums have 0.29 states per eV and atom at the Fermi level.", "The resistivity times λ is 26.1 × 10⁻¹⁶ Ω m² along b, 32.5 along a and 45.8 along c, with a harmonic mean of 33.0."]}, "run_times": {"this_property": ["r²SCAN single point with band energies (8 atoms, 280 k-points, bands at 79 k-points): 32 s on 4 vCPUs (AMD EPYC).", "r²SCAN single point with band energies, 6 runs (8 atoms, 280 k-points): from 25 s (bands at 484 k-points) to 51 s (bands at 1,283 k-points) on 16 vCPUs (AMD EPYC), summing to 3.3 min.", "BoltzTraP2, band interpolation and Boltzmann transport, 4 runs (8 atoms, 5 bands): from 3 s (79 irreducible k-points) to 13 s (1,283 irreducible k-points) on 4 vCPUs (AMD EPYC), summing to 24 s.", "Together these used 56 vCPU-minutes."]}}